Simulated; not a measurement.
{"formula": "BaCu2Sb2", "space_group": "P4/nmm", "property": "electron–phonon coupling and superconductivity", "method": {"name": "An attempt at harmonic phonons and their coupling to the electrons by linear response in PBEsol, with spin–orbit coupling", "program": "dft", "known_error": "In our tests on 11 heavy superconductors it gave 0.4 to 3.4 times the measured transition temperatures, and typically 0.8 times."}, "notes": ["The second relaxation has no spin–orbit coupling.", "It's in PBEsol since we don't run r²SCAN's linear response with spin–orbit coupling."], "structure": {"origin_choice": 2, "cell": {"a": 4.696, "c": 10.714}, "sites": [["Ba", "2c", 0.25, 0.25, 0.239], ["Cu", "2a", 0.75, 0.25, 0], ["Cu", "2c", 0.25, 0.25, 0.6265], ["Sb", "2b", 0.75, 0.25, 0.5], ["Sb", "2c", 0.25, 0.25, 0.8745]], "relaxed_in": "r²SCAN", "starting_structure": "a calculated one from the Materials Project"}, "values": {"electron_phonon_coupling_lambda": null, "superconducting_temperature_K": null}, "ground_state": {"method": "r²SCAN", "program": "dft", "energy_above_hull_meV_per_atom": 0, "magnetic_order": "none"}, "notes_on_the_results": {"notes": ["No value is given. Its phonons are real at the calculated wavevectors but come out imaginary between them, as they do in a crystal that is nearly unstable, or on a mesh that is too coarse. One such is 0.6i meV, which may be a real instability or the interpolation's fault. There were 2 runs, in which the phonons' mesh, the k-points and the Fermi surface's mesh stood for supercells of the following widths. At 13, 39 and 105 Å, some phonons came out imaginary between the calculated wavevectors. At 17, 34 and 101 Å, the same happened. No larger mesh was tried, by our limits on a calculation's memory and time. For the linear response, the crystal was first relaxed again in PBEsol, where its volume is 3.9% smaller."]}, "run_times": {"this_property": ["PBEsol single point, 2 runs (10 atoms): 8 s (75 k-points) and 19 s (384 k-points) on 4 vCPUs (Intel Xeon).", "PBEsol relaxation (10 atoms, 192 k-points, 5 steps): 48 s on 4 vCPUs (Intel Xeon).", "PBEsol+SOC DFPT electron–phonon coupling with its ground state, Boltzmann resistivity and Eliashberg equations, completed despite an imaginary phonon, 2 runs (10 atoms): 45 min (128 k-points, 16-point q-mesh, 3,456-point fine k- and q-mesh) and 3.0 h (216 k-points, 8-point q-mesh, 4,096-point fine k- and q-mesh) on 60 vCPUs.", "Together these used 228 vCPU-hours."]}}